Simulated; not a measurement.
{"formula": "U2Mo", "space_group": "Fmmm", "property": "Bader charges", "method": {"name": "r²SCAN, with Bader's analysis of the density", "program": "our DFT code", "known_error": "In our tests on over 100 crystals, our DFT code's and VASP's mean charges of an element differed by 0.01 e in the median, and by about 0.3 e at most, in perchlorates, where our DFT code's match a calculation with all the electrons."}, "notes": ["A Bader charge is not an oxidation state: in a salt it's usually smaller, and in an alloy it also counts how the atoms share the space.", "Our own script averages the atoms' charges, and gives any maximum of the density on a bond between two like atoms of a non-metal or metalloid to those atoms.", "Electrons between the atoms, as in an electride, count as an atom's unless the density has a maximum there.", "The values leave out spin–orbit coupling.", "The remaining notes are on the crystal's structure and ground state.", "A real form can lie above another if it is made at high pressure or temperature. DFT can also misrank two forms, as r²SCAN puts rutile above anatase, and hcp Co above bcc.", "DFT can miss strong correlation in the 5f bands of uranium, so the real states at the Fermi level may be quite different.", "r²SCAN can give a metal moments that are too large, or that the real one lacks, and can choose the wrong order."], "caution": "The crystal's structure or ground state is in some doubt; see the notes after the results.", "values": {"mean_charges_e": {"U": 0.2, "Mo": -0.39}, "mean_basin_volumes_Å3": {"U": 19.3, "Mo": 17.9}}, "structure": {"cell": {"a": 4.555, "b": 5.1, "c": 9.73}, "sites": [["U", "8i", 0, 0, 0.3208], ["Mo", "4a", 0, 0, 0]], "relaxed_in": "r²SCAN", "starting_structure": "a measured one from the Crystallography Open Database"}, "ground_state": {"method": "r²SCAN", "program": "our DFT code", "energy_above_hull_meV_per_atom": 88, "magnetic_order": "antiferromagnetic"}, "notes_on_the_results": {"notes": ["The remaining notes are on the crystal's structure and ground state.", "The crystal's relaxation began in space group I4/mmm with 3 atoms in the primitive cell, and didn't keep that symmetry.", "Another structure of this formula, one from Alexandria in space group P6/mmm, lies 43 meV per atom below the crystal.", "Against the structure on which the magnetic orders were first compared, the lowest one's relaxation strains the crystal by up to 6.0%."]}, "run_times": {"this_property": ["Our DFT code, r²SCAN single point with Bader charges (6 atoms, 2,000 k-points, spin-polarised): 32 min on 16 vCPUs (AMD EPYC)."]}}